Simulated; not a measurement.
{"formula": "BaCa2P2", "space_group": "P-3m1", "property": "Seebeck coefficient against doping and temperature", "of": {"carriers": "electrons"}, "method": {"name": "Boltzmann equation at a constant relaxation time, on HSE06's bands with spin–orbit coupling, as our own script fitted them to its levels and r²SCAN's", "program": "The DFT code and BoltzTraP2 26.3.1", "known_error": "In our only tests with gaps over 1 eV in r²SCAN, on three oxides and TiCoSb, whose gaps reach 2.2 eV, it fell short of all 14 measured coefficients, typically by a third."}, "notes": ["BoltzTraP2 interpolated the bands from 173 k-points that symmetry leaves distinct, and misses further points near the edges by about 6 meV.", "Each mass is that of one parabolic band with as many electrons and the same conductivity or Seebeck coefficient.", "The values without an axis are for grains of all orientations side by side.", "While one sign of carrier conducts, the coefficient depends on how the relaxation time changes with energy, and not on its length. The second set of values has scattering in proportion to the density of states, which in doped crystals missed measurements by more, nearly always falling short, and sometimes had the wrong sign.", "The highest power factor is sought among the dopings of 10¹⁷ to 10²¹ per cm³ that give the coefficient the carriers' own sign, and leave the Fermi level within 0.5 eV of the gap.", "Doping only moves the Fermi level in the static crystal's bands, which is crude at 10²¹ per cm³. Phonon drag and polarons are left out, and whether the crystal can be so doped or so heated isn't calculated.", "The remaining notes are on the crystal's structure and ground state.", "The gap in r²SCAN+rVV10 is typically 20 to 30% too narrow, by our tests."], "values": {"net_doping_per_cm3": [1e+18, 1e+19, 1e+20, 1e+21], "seebeck_coefficient_microvolt_per_K": {"300 K": [-528, -332, -150, -40], "600 K": [-618, -420, -228, -78], "900 K": [-671, -473, -278, -108]}, "seebeck_coefficient_with_scattering_by_density_of_states_microvolt_per_K": {"300 K": [-480, -285, -112, -21], "600 K": [-568, -371, -182, -44], "900 K": [-619, -421, -228, -65]}, "seebeck_coefficient_by_axis_microvolt_per_K": {"a": {"300 K": [-528, -332, -149, -40], "600 K": [-618, -420, -228, -77], "900 K": [-671, -473, -278, -108]}, "c": {"300 K": [-529, -332, -150, -42], "600 K": [-619, -422, -230, -79], "900 K": [-672, -474, -279, -106]}}, "conductivity_over_relaxation_time_1e18_per_ohm_m_s": {"300 K": [0.048, 0.48, 4.7, 41], "600 K": [0.046, 0.46, 4.5, 40], "900 K": [0.043, 0.43, 4.3, 39]}, "conductivity_over_relaxation_time_by_axis_1e18_per_ohm_m_s": {"a": {"300 K": [0.054, 0.53, 5.3, 46], "600 K": [0.051, 0.51, 5.0, 45], "900 K": [0.049, 0.49, 4.8, 43]}, "c": {"300 K": [0.036, 0.36, 3.5, 32], "600 K": [0.035, 0.35, 3.4, 31], "900 K": [0.033, 0.33, 3.3, 30]}}, "fermi_level_above_the_conduction_band_bottom_eV": {"300 K": [-0.1, -0.03, 0.05, 0.26], "600 K": [-0.24, -0.12, 0.01, 0.25], "900 K": [-0.42, -0.24, -0.05, 0.23]}, "conductivity_mass_in_electron_masses": {"300 K": [0.59, 0.59, 0.6, 0.68], "600 K": [0.62, 0.62, 0.63, 0.7], "900 K": [0.65, 0.65, 0.66, 0.72]}, "seebeck_mass_in_electron_masses": {"300 K": [1.3, 1.3, 1.3, 1.3], "600 K": [1.3, 1.3, 1.3, 1.3], "900 K": [1.3, 1.3, 1.3, 1.3]}, "highest_power_factor_over_relaxation_time_1e10_W_per_m_K2_s": {"300 K": 11, "600 K": 28, "900 K": 48}, "doping_at_that_power_factor_per_cm3": {"300 K": 1e+20, "600 K": 4e+20, "900 K": 5e+20}, "seebeck_coefficient_at_that_power_factor_microvolt_per_K": {"300 K": -137, "600 K": -136, "900 K": -148}, "gap_of_these_bands_eV": 2.16}, "structure": {"cell": {"a": 4.752, "c": 7.807}, "sites": [["Ba", "1a", 0, 0, 0], ["Ca", "2d", "1/3", "2/3", 0.3622], ["P", "2d", "1/3", "2/3", 0.7418]], "relaxed_in": "r²SCAN+rVV10", "starting_structure": "a calculated one, made by putting other elements into a structure from the Materials Project or the Crystallography Open Database and relaxing it with the learned potential PET-OMat"}, "ground_state": {"method": "r²SCAN+rVV10", "program": "dft", "energy_above_hull_meV_per_atom": 0, "magnetic_order": "none"}, "notes_on_the_results": {"notes": ["The bands are r²SCAN's, corrected by a fit to HSE06's own levels at 55 k-points. Near the edges the fit misses a point that is left out of it by about 5 meV, on average.", "The bands have a gap of 2.16 eV, against a gap of 1.80 eV in r²SCAN with spin–orbit coupling.", "Within 0.3 eV of their bottom, the conduction bands have minima at M (3 valleys). Valleys with a barrier of under 15 meV between them count as one."]}, "run_times": {"this_property": ["r²SCAN single point, 2 runs (5 atoms): 7 s (75 k-points) and 10 s (288 k-points) on 4 vCPUs (AMD EPYC).", "r²SCAN single point with band energies, 2 runs (5 atoms, 75 k-points): 8 s (bands at 41 k-points) and 9 s (bands at 68 k-points) on 4 vCPUs (AMD EPYC).", "r²SCAN+SOC single point with band energies, 4 runs (5 atoms, 75 k-points): from 9 s (bands at 4 k-points) to 22 s (bands at 38 k-points) on 4 vCPUs, summing to 51 s.", "r²SCAN+SOC single point with band energies, 2 runs (5 atoms, 75 k-points): 7 s (bands at 54 k-points) and 12 s (bands at 125 k-points) on 16 vCPUs (AMD EPYC).", "Gaussian-process model of a hybrid's correction to the bands, 3 runs: 1 to 2 s each on 4 vCPUs (AMD EPYC), summing to 5 s.", "HSE06+SOC single point with band energies, 2 runs (5 atoms, 36 k-points, light settings): 47 s (bands at 20 k-points) and 67 s (bands at 28 k-points) on 16 vCPUs (AMD EPYC).", "BoltzTraP2, band interpolation and Boltzmann transport (5 atoms, 7 bands, 173 irreducible k-points): 7 s on 4 vCPUs (AMD EPYC).", "BoltzTraP2, band interpolation and search for valleys (5 atoms, 7 bands, 173 irreducible k-points): 3 s on 4 vCPUs (AMD EPYC).", "Together these used 42 vCPU-minutes."]}}